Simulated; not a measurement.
{"formula": "Pt5Ga3", "space_group": "Cmmm", "property": "optical response and colour of a metal", "method": {"name": "r²SCAN", "program": "our DFT code", "known_error": "In our tests on 21 metals, its reflectance near 633 nm missed the measured one by 4 percentage points in the median, but by 19 to 28 in copper, TiN and AuAl₂, and in an earlier test by 38 in VN."}, "notes": ["The spectrum is that of independent particles, without local fields or spin–orbit coupling. The free electrons' damping isn't calculated, but taken as 0.1 eV. The transitions between bands are smeared by 0.1 eV, and their lifetimes, which would smooth peaks and dips, are left out.", "A reflectance is a flat surface's at normal incidence, and the colour is that of its mirror reflection in daylight. They and ε are means over polarisations. The film is free-standing and has that mean ε, and the sunlight is AM1.5G. The sphere is far smaller than the wavelength, and a value for a range is a mean over photon energy. The dip is the lowest clear local minimum from 390 to 750 nm, and its place is only rough.", "The lowest plasmon is taken as the first energy at which ε₁ rises through zero with an ε₂ under 2, or under 5 if that zero is sharp. The strongest peak of energy loss can lie far higher. Over 8 eV ε₁ often grazes zero, so the plasmon can be many eV wide, and another zero could have counted. Its energy hasn't been tested against measurement."], "structure": {"cell": {"a": 7.491, "b": 8.029, "c": 3.956}, "sites": [["Pt", "2a", 0, 0, 0], ["Pt", "4e", 0.25, 0.25, 0], ["Pt", "4h", 0.2932, 0, 0.5], ["Ga", "2b", 0.5, 0, 0], ["Ga", "4j", 0, 0.2137, 0.5]], "relaxed_in": "r²SCAN", "starting_structure": "a measured one from the Crystallography Open Database"}, "values": {"unscreened_plasma_energy_of_free_electrons_eV": 4.84, "least_unscreened_plasma_energy_over_polarisations_eV": 3.42, "polarisation_of_plasmon_and_onset": "along a", "lowest_plasmon_eV": 17.46, "interband_onset_eV": null, "reflectance_percent": {"450 nm": 58, "550 nm": 52, "633 nm": 50, "650 nm": 50}, "permittivity_at_633_nm": {"ε1": 5.4, "ε2": 19}, "dip_in_reflectance": {"wavelength_nm": 620, "reflectance_percent": 49}, "interband_ε2": {"0.5 eV": 19, "0.75 eV": 23, "1 eV": 25, "1.25 eV": 27, "1.5 eV": 24, "2 eV": 19, "3 eV": 15, "5 eV": 8.2}, "colour_CIELAB": {"L*": 77, "a*": 0, "b*": -5, "C*": 5}, "sunlight_absorbed_by_an_opaque_piece_percent": 44, "daylight_through_a_10_nm_film_percent": 20, "width_of_hyperbolic_range_eV": 0.0, "absorption_of_a_small_sphere_in_water_um2_per_um3": {"400 to 700 nm": 12, "700 to 1350 nm": 5.2}, "mean_interband_ε2_from_800_to_2500_nm": 25}, "ground_state": {"method": "r²SCAN", "program": "our DFT code", "energy_above_hull_meV_per_atom": 23, "magnetic_order": "none"}, "notes_on_the_results": {"notes": ["Our DFT code found the electrons' ground state again for the spectrum, with its own PAW datasets, at the structure that an earlier build had relaxed. The spectrum's ε₁ includes, at each photon energy, the part from the empty bands above those that are summed, and from the atoms' cores where their datasets allow that.", "The free electrons' plasma energy is 4.84 eV (5.8 along a, 3.4 along b and 4.9 along c). The plasmon is given for light polarised along a, where the crystal conducts best. That polarisation's ε₁ first rises through zero at 1.44 eV, but with an ε₂ of 18 that is too damped to count as a plasmon. The lowest zero that is sharp, or has little loss, is the plasmon at 17.46 eV.", "Up to 8 eV, the mean ε₂ of the transitions between bands has local peaks of 29 at 1.2 eV and 26 at 2.6 eV. For light polarised along a, the ε₂ of the transitions between bands is already over 1 at 0.3 eV, the lowest energy that is looked at, so no onset is given. A clear window, in which it stays under 1 just above the plasmon, is looked for only where the plasmon lies under 5 eV.", "At 633 nm, depending on the polarisation, it reflects 47% along a, 50% along b and 51% along c, a contrast of 3 points by the unrounded values.", "The absorption of a small sphere of it in water has no strong, clear peak between 0.5 and 5 eV, but rises to 52 μm² per μm³ by 5 eV. The sphere's plasmon needs ε₁ near −3.5 and a small ε₂.", "From 3.31 eV to 5.03 eV, ε₁ is negative for one polarisation and positive for another, and that is the widest of several such stretches. But to count as hyperbolic it has to be larger in size than ε₂ in both, and no such range is 0.05 eV wide. Within that stretch it comes nearest at 3.52 eV, where ε is −2.0 + 12i along a, 1.8 + 11i along b and −0.61 + 10i along c.", "The remaining notes are on the crystal's structure and ground state.", "An estimate puts this formula's other structure higher. It rests on a stored DFT result in VASP's r²SCAN, shifted by a fit to the scale of our DFT code's r²SCAN. Only the shift depends on a structure that a learned potential relaxed."]}, "run_times": {"this_property": ["Our DFT code, r²SCAN single point with independent-particle optics (8 atoms, 512 k-points, 63 empty bands, k·p interpolation between the k-points): 32 s on 16 vCPUs (Intel Xeon)."]}}